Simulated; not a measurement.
{"formula": "C18H14Cl2PdSe2", "space_group": "P-1", "property": "electric field gradients and quadrupole couplings", "method": {"name": "r²SCAN+rVV10", "program": "dft", "known_error": "In our tests on 74 crystals, 83 quadrupole couplings of various elements lay typically 10% from the measured ones, and within 25% four times in five, though small ones can be far off."}, "notes": ["The gradients are for atoms at rest. Vzz is the tensor's principal value of largest size. A coupling is the size of eQVzz/h, for the isotope's tabulated quadrupole moment Q (Stone, IAEA, INDC(NDS)-0833, 2021). A site's number counts its element's sites in the structure's order.", "Our tests had no ²H. Where water or a CH₃, NH₃ or NH₄ group turns, a measured coupling is an average, and can be far smaller.", "The remaining notes are on the crystal's structure and ground state.", "In a crystal of molecules, the gap in r²SCAN+rVV10 was typically 35 to 45% narrower than by G₀W₀ in our tests."], "structure": {"cell": {"a": 8.591, "b": 10.301, "c": 11.001, "alpha": 63.58, "beta": 78.33, "gamma": 74.63}, "sites": [["Pd", "2i", 0.144, 0.3622, 0.005], ["C", "2i", 0.0348, 0.2859, 0.4642], ["C", "2i", 0.0963, 0.3326, 0.5423], ["C", "2i", 0.1074, 0.3093, 0.3332], ["C", "2i", 0.1506, 0.9564, 0.2212], ["C", "2i", 0.1679, 0.0459, 0.2803], ["C", "2i", 0.2292, 0.4012, 0.49], ["C", "2i", 0.2382, 0.3795, 0.2802], ["C", "2i", 0.2526, 0.8183, 0.2529], ["C", "2i", 0.2712, 0.0188, 0.808], ["C", "2i", 0.2837, -0.0013, 0.371], ["C", "2i", 0.2917, 0.9388, 0.7303], ["C", "2i", 0.3003, 0.426, 0.3581], ["C", "2i", 0.3699, 0.7704, 0.3424], ["C", "2i", 0.3627, 0.9658, 0.9169], ["C", "2i", 0.385, 0.8605, 0.4013], ["C", "2i", 0.4058, 0.8073, 0.7591], ["C", "2i", 0.4782, 0.8354, 0.9466], ["C", "2i", 0.4992, 0.2409, 0.1348], ["H", "2i", 0.0699, 0.7661, 0.4961], ["H", "2i", 0.0382, 0.319, 0.6433], ["H", "2i", 0.0622, 0.9951, 0.1484], ["H", "2i", 0.1831, 0.1213, 0.7863], ["H", "2i", 0.2179, 0.9782, 0.6469], ["H", "2i", 0.2403, 0.7497, 0.2053], ["H", "2i", 0.274, 0.4384, 0.5519], ["H", "2i", 0.2988, 0.0693, 0.4151], ["H", "2i", 0.3438, 0.0262, 0.9796], ["H", "2i", 0.4025, 0.4815, 0.3153], ["H", "2i", 0.4184, 0.7436, 0.7004], ["H", "2i", 0.4522, 0.6645, 0.3637], ["H", "2i", 0.4787, 0.8252, 0.4685], ["H", "2i", 0.4506, 0.2066, 0.968], ["Se", "2i", 0.0228, 0.2391, 0.2292], ["Se", "2i", 0.3327, 0.4213, 0.095], ["Cl", "2i", 0.0319, 0.7158, 0.0739], ["Cl", "2i", 0.2819, 0.4703, 0.7866]], "relaxed_in": "r²SCAN+rVV10", "starting_structure": "a measured one from the Crystallography Open Database"}, "values": {"sites": {"Pd": {"Vzz_1e21_V_per_m2": null}, "C1": {"Vzz_1e21_V_per_m2": 2.98, "asymmetry": 0.22}, "C2": {"Vzz_1e21_V_per_m2": 3.34, "asymmetry": 0.09}, "C3": {"Vzz_1e21_V_per_m2": -2.39, "asymmetry": 0.14}, "C4": {"Vzz_1e21_V_per_m2": 2.83, "asymmetry": 0.25}, "C5": {"Vzz_1e21_V_per_m2": -2.79, "asymmetry": 0.07}, "C6": {"Vzz_1e21_V_per_m2": 3.32, "asymmetry": 0.09}, "C7": {"Vzz_1e21_V_per_m2": -2.41, "asymmetry": 0.12}, "C8": {"Vzz_1e21_V_per_m2": 3.15, "asymmetry": 0.09}, "C9": {"Vzz_1e21_V_per_m2": 3.33, "asymmetry": 0.03}, "C10": {"Vzz_1e21_V_per_m2": 2.69, "asymmetry": 0.2}, "C11": {"Vzz_1e21_V_per_m2": 2.86, "asymmetry": 0.2}, "C12": {"Vzz_1e21_V_per_m2": 2.87, "asymmetry": 0.23}, "C13": {"Vzz_1e21_V_per_m2": 3.12, "asymmetry": 0.09}, "C14": {"Vzz_1e21_V_per_m2": 3.14, "asymmetry": 0.13}, "C15": {"Vzz_1e21_V_per_m2": 3.04, "asymmetry": 0.13}, "C16": {"Vzz_1e21_V_per_m2": 2.7, "asymmetry": 0.17}, "C17": {"Vzz_1e21_V_per_m2": 2.9, "asymmetry": 0.22}, "C18": {"Vzz_1e21_V_per_m2": -2.79, "asymmetry": 0.26}, "H1": {"Vzz_1e21_V_per_m2": 2.83, "asymmetry": 0.07, "isotope": "2H", "quadrupole_coupling_size_MHz": 0.195, "highest_NQR_line_MHz": 0.15}, "H2": {"Vzz_1e21_V_per_m2": 2.78, "asymmetry": 0.04, "isotope": "2H", "quadrupole_coupling_size_MHz": 0.192, "highest_NQR_line_MHz": 0.146}, "H3": {"Vzz_1e21_V_per_m2": 2.77, "asymmetry": 0.07, "isotope": "2H", "quadrupole_coupling_size_MHz": 0.192, "highest_NQR_line_MHz": 0.147}, "H4": {"Vzz_1e21_V_per_m2": 2.87, "asymmetry": 0.05, "isotope": "2H", "quadrupole_coupling_size_MHz": 0.198, "highest_NQR_line_MHz": 0.151}, "H5": {"Vzz_1e21_V_per_m2": 2.89, "asymmetry": 0.05, "isotope": "2H", "quadrupole_coupling_size_MHz": 0.199, "highest_NQR_line_MHz": 0.152}, "H6": {"Vzz_1e21_V_per_m2": 2.82, "asymmetry": 0.06, "isotope": "2H", "quadrupole_coupling_size_MHz": 0.195, "highest_NQR_line_MHz": 0.149}, "H7": {"Vzz_1e21_V_per_m2": 2.79, "asymmetry": 0.05, "isotope": "2H", "quadrupole_coupling_size_MHz": 0.193, "highest_NQR_line_MHz": 0.147}, "H8": {"Vzz_1e21_V_per_m2": 2.89, "asymmetry": 0.07, "isotope": "2H", "quadrupole_coupling_size_MHz": 0.2, "highest_NQR_line_MHz": 0.153}, "H9": {"Vzz_1e21_V_per_m2": 2.89, "asymmetry": 0.05, "isotope": "2H", "quadrupole_coupling_size_MHz": 0.2, "highest_NQR_line_MHz": 0.152}, "H10": {"Vzz_1e21_V_per_m2": 2.75, "asymmetry": 0.07, "isotope": "2H", "quadrupole_coupling_size_MHz": 0.19, "highest_NQR_line_MHz": 0.146}, "H11": {"Vzz_1e21_V_per_m2": 2.87, "asymmetry": 0.08, "isotope": "2H", "quadrupole_coupling_size_MHz": 0.199, "highest_NQR_line_MHz": 0.153}, "H12": {"Vzz_1e21_V_per_m2": 2.89, "asymmetry": 0.07, "isotope": "2H", "quadrupole_coupling_size_MHz": 0.199, "highest_NQR_line_MHz": 0.153}, "H13": {"Vzz_1e21_V_per_m2": 2.89, "asymmetry": 0.06, "isotope": "2H", "quadrupole_coupling_size_MHz": 0.199, "highest_NQR_line_MHz": 0.152}, "H14": {"Vzz_1e21_V_per_m2": 2.79, "asymmetry": 0.07, "isotope": "2H", "quadrupole_coupling_size_MHz": 0.193, "highest_NQR_line_MHz": 0.148}, "Se1": {"Vzz_1e21_V_per_m2": -34.1, "asymmetry": 0.68}, "Se2": {"Vzz_1e21_V_per_m2": -35.4, "asymmetry": 0.61}, "Cl1": {"Vzz_1e21_V_per_m2": 17.9, "asymmetry": 0.22, "Vzz_axis": "towards a neighbouring Pd", "isotope": "35Cl", "quadrupole_coupling_size_MHz": 35.3, "highest_NQR_line_MHz": 17.8}, "Cl2": {"Vzz_1e21_V_per_m2": 17.2, "asymmetry": 0.16, "Vzz_axis": "towards a neighbouring Pd", "isotope": "35Cl", "quadrupole_coupling_size_MHz": 34.0, "highest_NQR_line_MHz": 17.1}}}, "ground_state": {"method": "r²SCAN+rVV10", "program": "dft", "energy_above_hull_meV_per_atom": 177, "magnetic_order": "none"}, "notes_on_the_results": {"notes": ["In 10²¹ V/m², Vzz comes out as −10.8 (asymmetry 0.10) at Pd. That isn't given as a value, since it's what is left of large parts that cancel, on which our codes have disagreed.", "By Löwdin's projections, Cl1's p orbital along the axis of Vzz holds 1.65 electrons, and the two across it 1.95 each on average; Cl2's p orbital along the axis of Vzz holds 1.67 electrons, and the two across it 1.95 each on average. These counts move charge from anions to cations, so they compare only between sites with like neighbours, and to about 0.03 electron. In our tests such counts followed large changes of a gradient, but not always those of about 10%."]}, "run_times": {"this_property": ["r²SCAN+rVV10 single point with electric field gradients (74 atoms, 60 k-points): 60 s on 16 vCPUs (Intel Xeon).", "r²SCAN+rVV10 single point (74 atoms, 60 k-points): 1.9 min on 16 vCPUs (Intel Xeon).", "Together these used 46 vCPU-minutes."]}}